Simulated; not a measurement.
{"formula": "BaMgSn", "space_group": "P6_3/mmc", "property": "relaxed structure and formation energy", "method": {"name": "r²SCAN", "program": "dft", "known_error": "On alloys and other crystals with few anions or none in our tests, it missed measured formation enthalpies by 0.05 eV per atom and volumes by 1.5% on average. Its competing phases and elements may have used any of our builds. Put on one zero, their energies agreed within 0.13 meV per atom in nine of ten, but about one magnetic run in fifty ended in another state."}, "notes": ["A learned potential took the relaxation's first steps, and DFT finished it. No distortion of lower symmetry was looked for, except any that an order of spins or orbitals brings, so the crystal may be unstable against one.", "The values with spin–orbit coupling rest on a further run, with no atom moved. All the others leave it out. The states at the Fermi level that it has with the coupling are averaged over about 0.1 eV.", "The hull is built from a list of measured and predicted phases of these elements, in the same method. Most of those were relaxed by a learned potential and then loosely by DFT, which in a few left the potential's cell as it was.", "A label such as Ba1 counts that element's sites, in the structure's order.", "The formation energy is relative to bcc Ba, hcp Mg and grey Sn.", "r²SCAN puts grey tin, the reference for Sn, about 0.1 eV per atom too far below white tin, the metal (against the real difference in Mehl et al., arXiv:2010.07168). So a metal's formation energy can be about 0.1 eV too high for each Sn atom, as our fit to measured intermetallics also finds, with a wide scatter. That changes its energy above the hull only where elemental Sn is a competing phase."], "caution": "Some of these results are doubtful; see the notes after them.", "structure": {"cell": {"a": 4.956, "c": 19.995}, "sites": [["Ba", "2a", 0, 0, 0], ["Ba", "2b", 0, 0, 0.25], ["Mg", "4f", "1/3", "2/3", 0.1222], ["Sn", "4f", "1/3", "2/3", 0.623]], "relaxed_in": "r²SCAN", "before_relaxation": {"source": "a calculated one from the Alexandria database", "space_group": "P6_3/mmc", "cell": {"a": 4.998, "c": 19.654}, "sites": [["Ba", "2a", 0, 0, 0], ["Ba", "2b", 0, 0, 0.25], ["Mg", "4f", "1/3", "2/3", 0.1206], ["Sn", "4f", "1/3", "2/3", 0.6223]]}}, "values": {"formation_energy_eV_per_atom": -0.608, "energy_above_hull_meV_per_atom": 91, "cohesive_energy_eV_per_atom": 2.94, "band_gap_eV": 0.06, "gap_is_direct": false, "least_direct_gap_eV": 0.33, "density_g_per_cm3": 4.38, "volume_Å3_per_atom": 35.44, "magnetic_order": "none", "formation_energy_with_spin_orbit_eV_per_atom": -0.61, "band_gap_with_spin_orbit_eV": 0.0, "states_at_fermi_level_with_spin_orbit_per_eV_per_atom": 0.08, "dimensions_of_bonding": 3, "is_polar": false, "nearest_neighbours_Å": {"Mg–Sn": 2.86, "Ba–Mg": 3.76, "Ba–Sn": 3.77}, "neighbours": {"Ba1": "6 Mg at 3.76 Å and 6 Sn at 3.77 Å", "Ba2": "6 Sn at 3.83 Å and 6 Mg at 3.84 Å", "Mg": "3 Sn at 2.86 Å and 6 Ba (3 at 3.76 and 3 at 3.84 Å)", "Sn": "3 Mg at 2.86 Å and 6 Ba (3 at 3.77 and 3 at 3.83 Å)"}, "lowest_mixture_of_other_formulas": [{"formula": "Ba3Mg4Sn4", "space_group": "Immm", "share_of_atoms": 0.749, "formation_energy_eV_per_atom": -0.62, "structure_is_from": "Alexandria"}, {"formula": "Ba2Sn", "space_group": "Pnma", "share_of_atoms": 0.183, "formation_energy_eV_per_atom": -0.769, "structure_is_from": "the Materials Project"}, {"formula": "Ba2Mg17", "space_group": "R-3m", "share_of_atoms": 0.068, "formation_energy_eV_per_atom": -0.068, "structure_is_from": "the Materials Project"}], "energy_above_that_mixture_meV_per_atom": 2}, "notes_on_the_results": {"notes": ["With a gap as narrow as this crystal's, r²SCAN can put the wrong valley lowest, as it does in Ge.", "The crystal lies 91 meV per atom above another structure of this formula, in space group P4/nmm. That structure has a formation energy of −0.699 eV per atom and 33.3 Å³ per atom, and is listed with 6 atoms in its primitive cell. On its own mesh of k-points, that structure's gap is zero in r²SCAN.", "No moments survive from a start with parallel spins.", "The band gap is indirect, from Γ to M. The least direct gap lies at Γ.", "With spin–orbit coupling it has no gap, as the valence and conduction bands overlap by at least 0.08 eV.", "In r²SCAN, a gap as narrow as this crystal's is often half the real one, or less."]}, "run_times": {"relaxation_and_ground_state": ["The learned potential PET-MAD, first guess at the structure, which DFT may not use (12 atoms): 13 s on 4 vCPUs (Intel Xeon).", "r²SCAN single point, 4 runs (12 atoms): from 10 s (98 k-points, light settings) to 22 s (50 k-points, spin-polarised) on 4 vCPUs (Intel Xeon), summing to 64 s.", "r²SCAN relaxation (12 atoms, 72 k-points, 6 steps): 30 s on 4 vCPUs (Intel Xeon).", "r²SCAN relaxation, 2 runs (12 atoms): 8 s (300 k-points, 2 steps) and 12 s (128 k-points, 3 steps) on 16 vCPUs (Intel Xeon).", "r²SCAN single point with band energies (12 atoms, 128 k-points, bands at 78 k-points): 13 s on 16 vCPUs (Intel Xeon).", "r²SCAN single point with band energies, 2 runs (12 atoms, 128 k-points): 20 s (bands at 10 k-points) and 21 s (bands at 18 k-points) on 4 vCPUs (Intel Xeon).", "r²SCAN+SOC single point with band energies (12 atoms, 98 k-points, bands at 9 k-points): 15 s on 16 vCPUs (Intel Xeon).", "r²SCAN+SOC single point with density of states (12 atoms, 72 k-points, 576-point k-mesh for the density of states): 40 s on 16 vCPUs (Intel Xeon).", "Together these used 33 vCPU-minutes."]}}